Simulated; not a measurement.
{"formula": "TiVSe3", "space_group": "R-3", "property": "magnetic ground state among collinear orders", "method": {"name": "r²SCAN", "program": "dft", "known_error": "On insulators without a U in our tests, it told rightly whether a magnet has a net moment or is an antiferromagnet in 124 of 135, missed measured ordered moments by 0.4 μB on average, and gave an order to 9 of 22 that really have none. Its competing phases and elements may have used any of our builds. Put on one zero, their energies agreed within 0.13 meV per atom in nine of ten, but about one magnetic run in fifty ended in another state."}, "notes": ["The moments are spins alone, and a site's is that within a sphere whose radius is about 0.4 of its atom's shortest bond."], "caution": "Some of these results are doubtful; see the notes after them.", "values": {"magnetic_order": "antiferromagnetic", "kind_of_order_is_decided_in_this_method": true, "net_moment_μB_per_formula_unit": 0.0, "site_moments_μB": {"Ti": [0.12, -0.12], "V": [2.13, -2.13]}, "list_of_orders": [{"order": "the ground state's order (spins opposed in all of the V–V pairs at 3.70 Å and none at 5.71 Å)", "energy_meV_per_magnetic_atom": -52}, {"order": "spins opposed in all of the V–V pairs at 3.70 Å and all at 5.71 Å", "energy_meV_per_magnetic_atom": -43}, {"order": "spins opposed in 1/3 of the Ti–Ti pairs at 3.70 Å, 2/3 of the V–V pairs at 3.70 Å, 2/3 of the Ti–V pairs at 4.69 Å, 1/3 at 4.73 Å and all of the V–V pairs at 5.71 Å", "energy_meV_per_magnetic_atom": -23}, {"order": "parallel spins (0.6 μB on Ti)", "energy_meV_per_magnetic_atom": 0}]}, "structure": {"cell": {"a": 6.389, "c": 17.527}, "sites": [["Ti", "6c", 0, 0, 0.1685], ["V", "6c", 0, 0, 0.3366], ["Se", "18f", -0.0042, 0.3262, 0.2495]], "relaxed_in": "r²SCAN", "starting_structure": "a calculated one from the Alexandria database"}, "ground_state": {"method": "r²SCAN", "program": "dft", "energy_above_hull_meV_per_atom": 44}, "notes_on_the_results": {"notes": ["By their coarse meshes of k-points, the list's energies can be several meV off.", "Spins are opposed in all of the V–V pairs at 3.69 Å.", "This is the lowest state found from 17 collinear starts. The list's distances and energies, per V, are from rougher runs with fewer k-points, on the structure relaxed from parallel spins. With the two compared states relaxed and with the full k-points, this state lies 66 meV per V below parallel spins. The list leaves out further states, from −17.8 up. In the list, the state at 0 is a metal.", "Calculated moments can open a gap as narrow as this crystal's in one that is really a metal, as r²SCAN's do in TaSe₂, though a real gap may also be wider."]}}